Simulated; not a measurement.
{"material": "ZnO with Cd on 41.7% of the cation sites, stress-free", "wanted": "its permittivity, stiffness and piezoelectric constants", "series": ["ZnO with 20 X on cation sites, in a cell of 48 formula units, stress-free: the element X changes", "ZnO with n Cd on cation sites, in a cell of 48 formula units, stress-free: the number n changes"], "method": "Plane-wave PAW DFT in our DFT code, at 0 K, in a neutral periodic cell of 48 formula units, Zn28Cd20O48, with a smooth cutoff centred at 570 eV (510 in HSE06). Structures were searched with the learned potential PET-MAD, and relaxed on the forces of r²SCAN+rVV10. The cations are in one fixed quasi-random arrangement. The cell's a and c are relaxed, and it keeps its hexagonal shape. Values in r²SCAN, PBEsol, LDA and HSE06 are each relaxed again in that functional, on its own lattice. Gaps are between the last filled and the first empty level on four k-points that include Γ, after a search for lower electronic states. Optical permittivities and Born charges are by perturbation theory, on k-points that our DFT code refines. The ions' harmonic response, the stiffness and the Berry phases are by finite differences on a shifted 2×2×2 k-mesh, and in HSE06 on those four points.", "definitions": "Permittivities are relative and at fixed strain, stiffnesses are at fixed field, and piezoelectric constants are the proper ones. All are those of one domain, with no part from moving walls, hopping defects or a change of phase. Axis 3 is c, from a cation to the anion that it bonds along c, and the tensors are averaged about it. d33f = e33/C33 and e31f = e31 − e33·C13/C33 are a clamped film's, kt² = e33²/(e33² + ε₀·ε33·C33), and the sound speed is the longitudinal one at open circuit. The effective polar frequency is that at which one vibration with all the Born charges' strength would give the ions' part of the permittivity. The shifts are means along axis 3, for a field or a strain along it, and linearity is tested only there. Coordinations are Hoppe's effective ones.", "known_errors": ["Mean errors of r²SCAN+rVV10 against measurements at room temperature, with marks that were set beforehand: undoped wurtzites' stiffness, 5% on 15 values (mark 10%); undoped wurtzites' piezoelectric constants, 17% on 6 values (mark 20%); undoped wurtzites' static permittivity, 8% on 5 values (mark 15%); d33 in wurtzite alloys other than AlScN, 57% on 4 values (mark 30%), which misses; their gain in d33, 37% on 6 changes with doping (mark 50%); wurtzites' optical permittivity, 12% on 11 values (mark 10%) and 37% on 5 changes with doping (mark 50%), which misses.", "For ZnO and its alloys alone, the sizes were off by these amounts: static permittivity +12 to +18% (2 values); constants e +9 to +43% (3 values); constants d +71 to +122% (2 values); stiffness −19 to +14% (5 values); optical permittivity +13 to +20% (7 values).", "Most alloys' measured values are films' or resonators', and laboratories differ by up to about half, so that error may not all be the method's. Strained films, GaN's piezoelectric constants and hosts other than AlN, GaN and ZnO weren't checked against measurements.", "Against denser k-meshes, in three alloys, the semilocal permittivities, stiffnesses and e33 moved by 0.2% at most, and the shears' e by under 2%.", "In 8 polar cells VASP, along our DFT code's patterns of shifts, differed on average by 12.6% in the ions' part of ε33, 1.2% in e33 and 0.3% in C33.", "In 12 nitride alloys, the standard deviation between two or three quasi-random arrangements was 0 to 8% in e33, 1 to 12% in d33f and 0 to 5% in ε33."], "doubts": ["Some of these results are doubtful; see the notes after them."], "phases": {"wurtzite": {"static_permittivity_33": {"r²SCAN+rVV10": 11.21, "r²SCAN": 11.26, "HSE06": 9.97}, "static_permittivity_11": {"r²SCAN+rVV10": 10.47, "r²SCAN": 10.45, "HSE06": 8.99}, "optical_permittivity_33": {"r²SCAN+rVV10": 5.57, "r²SCAN": 5.44, "HSE06": 4.2}, "optical_permittivity_11": {"r²SCAN+rVV10": 5.64, "r²SCAN": 5.47, "HSE06": 4.13}, "e33_C_per_m2": {"r²SCAN+rVV10": 1.49, "r²SCAN": 1.42, "HSE06": 1.27}, "e31_C_per_m2": {"r²SCAN+rVV10": -0.67, "r²SCAN": -0.64, "HSE06": -0.56}, "e15_C_per_m2": {"r²SCAN+rVV10": -0.56, "r²SCAN": -0.53, "HSE06": -0.45}, "d33_pm_per_V": {"r²SCAN+rVV10": 24.1, "r²SCAN": 21.3, "HSE06": 16.2}, "d31_pm_per_V": {"r²SCAN+rVV10": -11.5, "r²SCAN": -10.1, "HSE06": -7.6}, "d15_pm_per_V": {"r²SCAN+rVV10": -22.3, "r²SCAN": -19.5, "HSE06": -14.2}, "d33f_pm_per_V": {"r²SCAN+rVV10": 9.0, "r²SCAN": 8.56, "HSE06": 7.49}, "e31f_C_per_m2": {"r²SCAN+rVV10": -1.66, "r²SCAN": -1.53, "HSE06": -1.29}, "thickness_coupling_kt2_percent": {"r²SCAN+rVV10": 11.9, "r²SCAN": 10.9, "HSE06": 9.7}, "C33_GPa": {"r²SCAN+rVV10": 166, "r²SCAN": 166, "HSE06": 169}, "C11_GPa": {"r²SCAN+rVV10": 170, "r²SCAN": 169, "HSE06": 174}, "C12_GPa": {"r²SCAN+rVV10": 119, "r²SCAN": 114, "HSE06": 108}, "C13_GPa": {"r²SCAN+rVV10": 109, "r²SCAN": 104, "HSE06": 97}, "C44_GPa": {"r²SCAN+rVV10": 25, "r²SCAN": 27, "HSE06": 32}, "sound_speed_along_c_km_per_s": {"r²SCAN+rVV10": 5.47, "r²SCAN": 5.47, "HSE06": 5.52}, "gap_eV": {"r²SCAN+rVV10": 0.54, "r²SCAN": 0.59, "PBEsol": 0.11, "LDA": 0.13, "HSE06": 1.72}, "lattice_constants_A": {"r²SCAN+rVV10": [3.38, 5.392], "r²SCAN": [3.391, 5.413], "PBEsol": [3.379, 5.415], "LDA": [3.335, 5.353], "HSE06": [3.401, 5.427]}, "no_value": {"PBEsol": "Its gap is under 0.3 eV, so no response was calculated.", "LDA": "Its gap is under 0.3 eV, so no response was calculated."}, "what_explains_them_in_r²SCAN+rVV10": {"c_over_a": 1.595, "mean_u": 0.3827, "least_and_most_buckling_of_a_column_A": [0.48, 0.74], "volume_per_cation_site_A3": 26.67, "density_g_per_cm3": 6.287, "by_element": {"Zn": {"coordination": 4.0, "bond_A": 1.977, "bader_charge_e": 1.29, "born_charge_11_33_e": [2.18, 2.2], "shift_against_O_pm_per_MV_per_cm": 0.33, "shift_against_O_pm_per_percent_of_strain": 1.23}, "Cd": {"coordination": 4.0, "bond_A": 2.178, "bader_charge_e": 1.21, "born_charge_11_33_e": [2.26, 2.28], "shift_against_O_pm_per_MV_per_cm": 0.43, "shift_against_O_pm_per_percent_of_strain": 2.1}, "O": {"coordination": 3.7, "bond_A": 2.036, "bader_charge_e": -1.25, "born_charge_11_33_e": [-2.21, -2.23]}}, "largest_shear_stress_that_the_held_shape_leaves_GPa": 0.2, "effective_polar_frequency_11_33_per_cm": [374, 350], "ions'_part_of_the_permittivity_33": {"linear": 5.64, "between fields of ±1 MV/cm": 5.63}, "with_the_ions_clamped": {"e33_C_per_m2": -0.66, "C33_GPa": 264}, "ions'_part_of_e33_C_per_m2": {"linear": 2.15, "between strains of ±0.5%": 2.15}}}}, "changes": {"from": "ZnO, stress-free", "the wurtzite phase's static permittivity along c": {"r²SCAN+rVV10": 1.69, "r²SCAN": 1.61, "HSE06": 0.93, "methods_agree_on_the_sign": "yes"}, "the wurtzite phase's e33, in C/m²": {"r²SCAN+rVV10": 0.16, "r²SCAN": 0.16, "HSE06": 0.11, "methods_agree_on_the_sign": "yes"}, "the wurtzite phase's d33 with its plane clamped, in pm/V": {"r²SCAN+rVV10": 3.05, "r²SCAN": 2.85, "HSE06": 2.19, "methods_agree_on_the_sign": "yes"}, "the wurtzite phase's thickness coupling kt², in %": {"r²SCAN+rVV10": 3.3, "r²SCAN": 3.1, "HSE06": 2.6, "methods_agree_on_the_sign": "yes"}, "the wurtzite phase's C33, in GPa": {"r²SCAN+rVV10": -57, "r²SCAN": -55, "HSE06": -50, "methods_agree_on_the_sign": "yes"}}, "r²SCAN+rVV10_structure_of_the_wurtzite_phase": {"cell_A": [[10.139, 0.0, 0.0], [0.0, 11.707, 0.0], [0.0, 0.0, 10.784]], "fractional_positions": {"Zn": "0.9967 0.0076 0.9946; 0.1619 0.2403 0.9941; 0.9909 0.0054 0.5059; 0.1559 0.2494 0.5057; 0.9940 0.1651 0.7509; 0.1543 0.4108 0.7466; 0.9984 0.6721 0.2629; 0.1600 0.9251 0.2507; 0.9919 0.4984 0.5105; 0.9922 0.6658 0.7408; 0.1581 0.9213 0.7495; 0.3319 0.1693 0.2582; 0.5063 0.4119 0.2572; 0.5081 0.2482 0.4959; 0.5062 0.7498 0.9923; 0.5067 0.9230 0.2525; 0.5069 0.9162 0.7484; 0.8342 0.2508 0.9842; 0.6777 0.0011 0.5054; 0.8351 0.2501 0.5132; 0.6739 0.1611 0.7413; 0.8328 0.4150 0.7460; 0.6656 0.4989 0.9948; 0.8408 0.9140 0.2602; 0.6770 0.4986 0.5050; 0.8344 0.7500 0.5037; 0.6768 0.6672 0.7528; 0.8381 0.9164 0.7408", "Cd": "0.9994 0.1605 0.2508; 0.1611 0.4091 0.2513; 0.9922 0.4931 0.9925; 0.1540 0.7600 0.0035; 0.1568 0.7585 0.4966; 0.3361 0.9952 0.0110; 0.5056 0.2495 0.0053; 0.3345 0.0066 0.4914; 0.3296 0.1618 0.7421; 0.5066 0.4145 0.7386; 0.3279 0.4938 0.0018; 0.3366 0.6741 0.2411; 0.3330 0.4901 0.4931; 0.5136 0.7553 0.5056; 0.3285 0.6713 0.7529; 0.6750 0.9981 0.9982; 0.6745 0.1648 0.2574; 0.8317 0.4198 0.2561; 0.8324 0.7540 0.0005; 0.6648 0.6672 0.2465", "O": "0.9956 0.9870 0.1784; 0.1782 0.2373 0.1774; 0.9933 0.1675 0.4534; 0.1436 0.4093 0.4531; 0.9980 0.0047 0.6884; 0.1481 0.2505 0.6878; 0.9968 0.1678 0.9361; 0.1622 0.3968 0.9302; 0.0008 0.5191 0.1929; 0.1519 0.7624 0.2089; 0.9844 0.6560 0.4453; 0.1465 0.9349 0.4321; 0.9953 0.5001 0.6952; 0.1472 0.7597 0.6997; 0.9973 0.6633 0.9208; 0.1543 0.9326 0.9308; 0.3343 0.0020 0.2179; 0.4916 0.2506 0.2085; 0.3297 0.1908 0.4432; 0.5233 0.4105 0.4426; 0.3339 0.9782 0.6942; 0.5143 0.2366 0.6781; 0.3256 0.1690 0.9428; 0.5095 0.4217 0.9381; 0.3466 0.4920 0.2079; 0.5046 0.7722 0.1761; 0.3360 0.6704 0.4461; 0.5203 0.9293 0.4342; 0.3150 0.4917 0.6976; 0.5171 0.7521 0.7066; 0.3387 0.6748 0.9588; 0.5035 0.9071 0.9303; 0.6772 0.9872 0.2002; 0.8364 0.2529 0.1668; 0.6756 0.1651 0.4597; 0.8348 0.4099 0.4580; 0.6710 0.9964 0.6902; 0.8344 0.2505 0.6960; 0.6783 0.1694 0.9239; 0.8145 0.4096 0.9286; 0.6531 0.4929 0.1780; 0.8461 0.7568 0.2020; 0.6845 0.6568 0.4476; 0.8363 0.9144 0.4463; 0.6841 0.5098 0.6870; 0.8327 0.7534 0.6885; 0.6593 0.6591 0.9375; 0.8512 0.9227 0.9213"}}, "notes_on_the_results": {"doubts": ["In r²SCAN+rVV10 and r²SCAN the wurtzite phase's gap is under 0.6 eV, where a functional's error in the gap can weigh heavily on the responses."]}, "run_times": ["one phase's search with PET-MAD, and its r²SCAN+rVV10 relaxations in our DFT code, 2 runs (96 atoms): 109 to 220 s each on 8 vCPUs (AMD EPYC).", "r²SCAN+rVV10 relaxations and responses to fields and strains, for 1 phase, in our DFT code (96 atoms): 119 s on one H200.", "the phases relaxed again in r²SCAN, in our DFT code, with steps from PET-MAD (96 atoms): 42 s on 8 vCPUs (AMD EPYC).", "r²SCAN relaxations and responses to fields and strains, for 1 phase, in our DFT code (96 atoms): 80 s on one H200.", "the phases relaxed again in PBEsol, in our DFT code, with steps from PET-MAD (96 atoms): 54 s on 8 vCPUs (AMD EPYC).", "PBEsol relaxations and responses to fields and strains, for 1 phase, in our DFT code (96 atoms): 8 s on one H200.", "the phases relaxed again in LDA, in our DFT code, with steps from PET-MAD (96 atoms): 48 s on 8 vCPUs (AMD EPYC).", "LDA relaxations and responses to fields and strains, for 1 phase, in our DFT code (96 atoms): 7 s on one H200.", "HSE06 relaxations and responses to fields and strains, for 1 phase, in our DFT code (96 atoms): 226 s on one H200."]}